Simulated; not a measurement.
{"formula": "Li2CdPb", "space_group": "Fm-3m", "property": "orbital make-up of the electronic states", "method": {"name": "r²SCAN, with Löwdin's projections of the states", "program": "our DFT code", "known_error": "In our tests on 61 crystals, our DFT code and VASP agreed within 0.05 eV on a centre and 1 point on a share nine times in ten, but another choice of orbitals often changes a share by 10 to 60% of itself, and typically moves a centre by 0.1 eV, or by 0.3 for an early metal's d and 0.7 for a metal's p."}, "notes": ["Our DFT code projects the states on free atoms' orbitals, made orthogonal by Löwdin's method, and our own script averages over energy, so counts and shares are approximate.", "A shell's centre is the mean energy of the middle 80% of its filled states, over all its element's atoms, and its marks are the means around their 10% and 90% points. Its count includes its share of the bonds, so a formally empty shell has one too.", "In our tests against measurement (in arXiv:1505.05245 and arXiv:2007.11150), r²SCAN put the d states of Zn and Cd 1.6 to 3.2 eV too high.", "Energies are from the Fermi level, and states are counted down to −17 eV. A shell may have gaps between its marks, so its centre is a mean and needn't be a level. Weight in a distant band can pull a mark far out, and the centre too.", "Densities of states are of both spins, and are converged to about 5%, except beside narrow peaks and in dips. Those at the Fermi level are averaged over about 0.1 eV, so beside a steep edge they take in its tail.", "The rest of the states lies in shells that aren't named, such as most elements' outer s, or in no orbital, as between the atoms. Most metals' empty p shells aren't projected on, so their neighbours' counts and shares take in part of that weight.", "These states are calculated without spin–orbit coupling, which would split Pb 6p."], "structure": {"cell": {"a": 6.798}, "sites": [["Li", "8c", 0.25, 0.25, 0.25], ["Cd", "4a", 0, 0, 0], ["Pb", "4b", 0.5, 0.5, 0.5]], "relaxed_in": "r²SCAN", "starting_structure": "a calculated one from the Materials Project"}, "values": {"filled_shells": {"Cd 4d": {"electrons_per_atom": 10.0, "centre_eV": -9.2, "lower_mark_eV": -9.4, "upper_mark_eV": -9.0}, "Pb 6s": {"electrons_per_atom": 1.7, "centre_eV": -8.72, "lower_mark_eV": -9.8, "upper_mark_eV": -4.6}, "Pb 6p": {"electrons_per_atom": 3.8, "centre_eV": -2.12, "lower_mark_eV": -4.6, "upper_mark_eV": -0.5}}, "states_at_the_fermi_level_per_eV_per_atom": 0.3, "mean_states_per_eV_per_atom_in_ranges_from_the_fermi_level": {"−1.5 to 0 eV": 0.33, "−0.3 to 0 eV": 0.3, "0 to 0.3 eV": 0.31, "0 to 1.5 eV": 0.24}, "shares_at_the_fermi_level_percent": {"Pb 6p": 67, "Pb 6s": 2, "Cd 4d": 1, "the rest": 30}, "states_at_the_fermi_level_per_eV_per_atom_of_its_element": {"Cd 4d": 0.01, "Pb 6s": 0.026, "Pb 6p": 0.81}}, "ground_state": {"method": "r²SCAN", "program": "our DFT code", "energy_above_hull_meV_per_atom": 11, "magnetic_order": "none"}, "notes_on_the_results": {"notes": ["Within 1.5 eV of the Fermi level the density of states, per eV and atom and averaged over about 0.1 eV, is highest (0.43) at the upper end of that range. Within 1.5 eV of the Fermi level it is lowest (0.17) at +0.75 eV.", "The remaining notes are on the crystal's structure and ground state.", "Spin–orbit coupling takes the ground state's density of states at the Fermi level from 0.30 to 0.24 per eV per atom."]}, "run_times": {"this_property": ["Our DFT code, r²SCAN single point with density of states (4 atoms, 9×9×9 k-mesh, 17×17×17 k-mesh for the density of states): 11 s on 4 vCPUs (AMD EPYC)."]}}